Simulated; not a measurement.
{"formula": "C20H30F6FeP", "space_group": "C2/m", "property": "refractive index and optical absorption", "method": {"name": "r²SCAN+rVV10 by independent particles, moved to HSE06's gap, without excitons, local fields, phonons or spin–orbit coupling", "program": "dft", "known_error": "We have no test on magnets, and in our tests on 54 other crystals with direct gaps over 1.2 eV, it missed the refractive index measured below the gap by 3% on average."}, "notes": ["The onsets share the error of HSE06's gap. In our tests on 44 magnetic insulators of 3d metals, HSE06 missed the measured gap, mostly an edge of absorption, by 0.7 eV on average, and was usually too wide.", "Coordinates of k are in the reciprocal axes of the conventional cell.", "The remaining notes are on the crystal's structure and ground state.", "Without a U, the gap in r²SCAN+rVV10 of a compound with moments on an open d shell can be several times too narrow.", "r²SCAN+rVV10 can choose the wrong magnetic order, or give one to a crystal that really has none."], "caution": "Some of these results are doubtful; see the notes after them.", "values": {"refractive_index_at_long_wavelengths": 1.62, "electronic_permittivity": 2.62, "refractive_index_at_589_nm": 1.64, "refractive_index_at_589_nm_by_polarisation": {"along b": 1.61, "at 8° from c": 1.61, "nearly perpendicular to the bc plane": 1.7}, "birefringence_at_long_wavelengths": 0.073, "birefringence_at_589_nm": 0.091, "abbe_number": 37, "onset_of_direct_absorption_at_1_per_μm_eV": 3.92, "onset_above_band_gap_eV": 0.66, "onset_of_direct_absorption_at_10_per_μm_eV": 5.49, "direct_absorption_at_589_nm_per_μm": 0, "efficiency_of_an_ideal_solar_cell_0.5_μm_thick_by_direct_absorption_percent": 0.1}, "structure": {"cell": {"a": 13.648, "b": 9, "c": 8.535, "beta": 107.64}, "sites": [["Fe", "2a", 0, 0, 0], ["C", "4i", 0.1003, 0, 0.7074], ["C", "4i", 0.1119, 0, 0.8866], ["C", "8j", 0.1137, 0.2864, 0.9324], ["C", "8j", 0.1227, 0.1293, 0.9898], ["C", "8j", 0.143, 0.0792, 0.1559], ["C", "8j", 0.1633, 0.1742, 0.3049], ["P", "2d", 0, 0.5, 0.5], ["H", "4i", 0.1765, 0, 0.6892], ["H", "8j", 0.06, 0.0988, 0.6467], ["H", "8j", 0.0542, 0.2996, 0.815], ["H", "8j", 0.0958, 0.3602, 0.0215], ["H", "8j", 0.1304, 0.1271, 0.3956], ["H", "8j", 0.1331, 0.2864, 0.277], ["H", "8j", 0.1853, 0.3258, 0.9142], ["H", "8j", 0.2466, 0.1816, 0.3633], ["F", "4h", 0, 0.3198, 0.5], ["F", "4i", 0.3864, 0, 0.3691], ["F", "4i", 0.4498, 0, 0.6495]], "relaxed_in": "r²SCAN+rVV10", "starting_structure": "a measured one from the Crystallography Open Database"}, "ground_state": {"method": "r²SCAN+rVV10", "program": "dft", "energy_above_hull_meV_per_atom": 55, "magnetic_order": "ferromagnetic", "kind_of_order_is_decided_in_this_method": false}, "notes_on_the_results": {"notes": ["Every transition is moved up by 2.01 eV, which makes the least direct gap 3.35 eV, as in HSE06. The band gap in HSE06 is 3.26 eV, and without a phonon or the flip of a spin nothing is absorbed between the two.", "The transition across r²SCAN+rVV10's least direct gap, at the zone-boundary point k = (1, 0, 0), is forbidden or nearly so: its Kane energy 2|p|²/m is under 0.01 eV. The first transition at that point whose mean Kane energy is 1 eV or more lies 1.81 eV higher.", "Direct absorption that is under 1 per μm, but can still matter in a thick piece, begins at the least direct gap of 3.35 eV.", "Some polarisation reaches 1 per μm at 3.85 eV, and each has done so by 5.13 eV. But they don't all reach it at once until 6.57 eV.", "Up to 10 eV, the mean ε₂, smoothed by 0.1 eV, has peaks of 0.33 at 4.2 eV, 2.6 at 5.6 eV, 2.0 at 6.3 eV and 2.7 at 8.5 eV.", "The shift exceeds the gap that it corrects, so the strength of the absorption near the edge is uncertain. Where that absorption is strong, the index is uncertain too, even at long wavelengths. In a magnet one shift for all transitions is crude, and those within an ion's own shell, which colour many such crystals, are missing.", "The remaining notes are on the crystal's structure and ground state.", "Its volume ends 7% smaller than in the measured structure from which it began. The calculation leaves out thermal and zero-point expansion.", "The magnetic order is undecided, since the lowest states are too close to rank with confidence. The spins lie 8.2 Å or more apart and hardly couple, so they would be paramagnetic at all but the lowest temperatures."]}, "run_times": {"this_property": ["HSE06 single point with band energies (58 atoms, 18 k-points, bands at 5 k-points, spin-polarised): 80 s on 16 vCPUs (AMD EPYC).", "r²SCAN+rVV10 single point with independent-particle optics (58 atoms, 98 k-points, 221 bands, k·p interpolation between the k-points, spin-polarised): 2.2 min on 16 vCPUs (AMD EPYC).", "r²SCAN+rVV10 single point with independent-particle optics (58 atoms, 98 k-points, 1 k-point for the optics, 73 empty bands, spin-polarised): 94 s on 16 vCPUs (AMD EPYC).", "Together these used 82 vCPU-minutes."]}}